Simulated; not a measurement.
{"material": "Ni₃B on O-terminated diamond(111)", "family": "contacts to diamond", "design": {"semiconductor": "diamond", "face": "(111)", "contact": "Ni3B", "termination": "O"}, "name": "Ni₃B on O-terminated diamond(111)", "semiconductor": "diamond", "semiconductor_face": "(111)", "contact": "Ni3B", "contact_structure": "relaxed from COD 8102955", "contact_space_group": "Pnma", "spin": "none, so any magnetic order is left out", "terminating_element": "O", "segregated_element": null, "method": "Periodic cells of alternating semiconductor and contact, each with two interfaces and its own orientation of the contact, which takes the strain. The learned potential PET-MAD chose each cell's endings and arrangement. Our DFT code then relaxed all but the semiconductor's middle in r²SCAN (PAW, 480 eV). A barrier joins r²SCAN's Fermi level to the bulk's HSE06 band edges through the electrostatic potential in that middle, with spin–orbit coupling in the valence edge. It and the interface energy are means of the cell's two interfaces. The interface energy is against the bulk semiconductor and the strained contact, whose strain energy is the learned potential's, at the chemical potentials given, which are in the middle of any range that is left free, and against the pure element for any added atoms. That with no reservoir has each cell at the potentials that favour it least, of those that the two crystals allow. A relaxation has settled once its forces are under 0.12 eV/Å and the next step promises under 0.03 eV, or once they are under 0.35 eV/Å and two steps have gained under 0.03 eV.", "check_against_measurements": {"summary": "This method failed its comparison with measurements on such contacts. Against published hole barriers of 38 contacts on bare or terminated diamond, it was 0.62 eV off (root mean square), and 0.31 eV too high on average. The difference between two contacts or terminations was 0.66 eV off, which ties with the 0.67 eV of predicting none. Compounds and interface energies are unchecked. That comparison came before terminated faces were made to keep their order, and a rerun of most of those cases was no better. The calculated gap is 5.30 eV, against a measured 5.47 (as quoted by Baumann and Nemanich, Journal of Applied Physics 83, 2072, 1998). So these values are this method's, and aren't known to be a real contact's.", "properties": {}}, "notes": ["with one cell, the barrier is that of the arrangement found, and another search could give a different one", "the interface energy includes the added atoms' binding, against their own gas or crystal, so it can be negative", "every interface is clean and at 0 K; the search lets the outer 3 to 4 Å of each crystal mix, which for a reactive metal can take up most or all of the contact, as that may be only 11 Å thick", "the search is short and can miss the lowest arrangement, and the barriers have no image lowering or band bending", "the k-mesh is shifted to leave out the zone's centre, so states at a band's very edge aren't sampled; a negative barrier means that the Fermi level lies in the band, and its size is rough", "VASP supplied the band edges' small steps from the k-mesh to the true extrema, and the spin–orbit shift", "each face has one terminating atom for each of its outer atoms, and the search favoured arrangements that keep that layer on it under the contact"], "electron_barrier_eV": 3.1, "hole_barrier_eV": 2.2, "hse06_band_gap_eV": 5.3, "interface_energy_J_per_m2": -2.88, "interface_energy_with_no_reservoir_J_per_m2": -2.47, "values_are": "means over the cells", "cells_without_a_result": 0, "barrier_standard_error_eV": 0.52, "barrier_standard_error_is": "from the 0.52 eV by which such a contact's cells usually scatter", "chemical_potentials_against_the_elements_eV": {"C": 0.0, "Ni": -0.16, "B": -0.48}, "cells": [{"contact_face": "(010)", "contact_strains_percent": [0.5, -2.0], "area_angstrom2": 22.0, "formula": "C72B10Ni23O8", "electron_barrier_eV": 3.1, "hole_barrier_eV": 2.2, "interface_energy_J_per_m2": -2.88, "rough_electron_barriers_at_the_semiconductors_upper_and_lower_faces_from_the_field_in_its_middle_eV": [3.26, 2.94], "k_mesh": [6, 6, 1], "largest_force_eV_per_angstrom": 0.266, "relaxation_settled": true, "thickest_mixed_layer_angstrom": 0.0, "contact_atoms": 33, "contact_atoms_over_3.6_angstrom_from_the_semiconductors": 28, "structure_from_the_learned_potential": {"lattice_angstrom": [[0.0, 4.361, 0.0], [-5.035, 0.0, 0.0], [1.452, -1.313, 34.937]], "species": ["Ni", "Ni", "Ni", "Ni", "B", "B", "O", "O", "O", "O", "C", "C", "C", "C", "C", "C", "C", "C", "C", "C", "C", "C", "C", "C", "C", "C", "C", "C", "C", "C", "C", "C", "C", "C", "C", "C", "C", "C", "C", "C", "C", "C", "C", "C", "C", "C", "C", "C", "C", "C", "C", "C", "C", "C", "C", "C", "C", "C", "C", "C", "C", "C", "C", "C", "C", "C", "C", "C", "C", "C", "C", "C", "C", "C", "C", "C", "C", "C", "C", "C", "C", "C", "O", "O", "O", "O", "B", "B", "Ni", "Ni", "Ni", "Ni", "Ni", "Ni", "Ni", "B", "B", "Ni", "Ni", "Ni", "Ni", "Ni", "Ni", "B", "B", "Ni", "Ni", "Ni", "Ni", "Ni", "Ni", "B", "B"], "cartesian_positions_angstrom": [[-4.309, 1.196, -12.619], [-1.797, 0.298, -12.617], [-1.109, 2.509, -11.94], [-3.633, 3.346, -11.933], [-1.933, 4.07, -10.607], [-4.432, 1.755, -10.609], [-2.453, 2.979, -9.907], [-4.98, 2.822, -9.9], [-3.817, 0.758, -9.886], [-1.294, 0.688, -9.889], [-1.276, 0.711, -8.467], [-3.791, 0.735, -8.464], [-2.498, 2.933, -8.472], [-5.02, 2.882, -8.467], [-2.524, 1.464, -7.975], [-3.773, 3.634, -7.965], [-1.246, 3.631, -7.951], [-0.007, 1.442, -7.951], [-2.519, 1.459, -6.429], [-3.773, 3.634, -6.416], [-1.251, 3.629, -6.413], [-0.003, 1.445, -6.416], [-2.515, 0.002, -5.912], [-3.778, 2.177, -5.906], [-5.032, 4.356, -5.896], [-1.257, 2.176, -5.906], [-2.518, -0.0, -4.368], [-5.032, -0.005, -4.357], [-3.773, 2.183, -4.363], [-1.261, 2.178, -4.369], [-3.774, 0.727, -3.852], [-0.002, 2.902, -3.85], [-1.258, 0.725, -3.853], [-2.513, 2.909, -3.85], [-3.777, 0.727, -2.313], [0.0, 2.907, -2.313], [-1.259, 0.727, -2.313], [-2.518, 2.907, -2.313], [-2.518, 1.454, -1.799], [-3.777, 3.634, -1.799], [0.0, 1.454, -1.799], [-1.259, 3.634, -1.799], [-2.518, 1.454, -0.257], [-3.777, 3.634, -0.257], [0.0, 1.454, -0.257], [-1.259, 3.634, -0.257], [-1.259, 2.18, 0.257], [-2.518, 4.361, 0.257], [-3.777, 2.18, 0.257], [0.0, 4.361, 0.257], [-1.259, 2.18, 1.799], [-2.518, 4.361, 1.799], [-3.777, 2.18, 1.799], [0.0, 4.361, 1.799], [0.0, 2.907, 2.313], [-1.259, 0.727, 2.313], [-2.518, 2.907, 2.313], [-3.777, 0.727, 2.313], [-0.002, 2.906, 3.851], [-1.26, 0.729, 3.85], [-2.516, 2.911, 3.852], [-3.774, 0.721, 3.852], [-1.257, 3.639, 4.367], [-5.032, 1.451, 4.36], [-2.52, 1.457, 4.361], [-3.778, 3.628, 4.368], [-1.259, 3.639, 5.908], [-2.522, 1.452, 5.901], [-5.035, 1.446, 5.901], [-3.775, 3.631, 5.91], [-1.258, 2.18, 6.396], [-2.522, 0.003, 6.424], [0.007, 4.357, 6.432], [-3.782, 2.175, 6.423], [-1.262, 2.179, 7.911], [-2.511, 0.002, 7.964], [0.002, -0.002, 7.984], [-3.78, 2.18, 7.98], [-2.512, 2.906, 8.448], [-1.256, 0.744, 8.467], [-0.02, 2.896, 8.481], [-3.764, 0.722, 8.489], [-2.451, 2.88, 9.862], [-1.276, 0.794, 9.874], [-3.787, 0.643, 9.896], [-0.147, 2.842, 9.905], [-1.329, 2.11, 10.382], [-3.418, 0.939, 11.149], [-3.877, 3.079, 11.281], [-2.104, 1.89, 12.346], [-4.776, 1.171, 12.517], [-2.85, 4.141, 13.119], [-0.364, 3.361, 13.199], [-3.624, 2.112, 14.428], [-1.156, 1.078, 14.478], [-4.363, 0.234, 14.414], [-1.848, 2.968, 14.455], [-2.883, 4.192, 15.676], [-0.341, 3.378, 15.692], [-4.7, 1.207, 16.504], [-2.194, 2.018, 16.507], [-1.409, 4.302, 17.743], [-3.926, 3.285, 17.752], [-0.687, 2.439, 17.744], [-3.204, 0.782, 17.751], [-2.184, 2.01, 18.993], [-4.705, 1.214, 18.994], [-0.356, 3.395, 19.817], [-2.872, 4.191, 19.816], [-3.642, 2.136, 21.045], [-1.126, 1.091, 21.047], [-4.366, 0.248, 21.077], [-1.848, 2.977, 21.079]]}, "structure_relaxed_in_r2scan": {"lattice_angstrom": [[0.0, 4.361, 0.0], [-5.035, 0.0, 0.0], [1.375, -1.289, 34.994]], "species": ["Ni", "Ni", "Ni", "Ni", "B", "B", "O", "O", "O", "O", "C", "C", "C", "C", "C", "C", "C", "C", "C", "C", "C", "C", "C", "C", "C", "C", "C", "C", "C", "C", "C", "C", "C", "C", "C", "C", "C", "C", "C", "C", "C", "C", "C", "C", "C", "C", "C", "C", "C", "C", "C", "C", "C", "C", "C", "C", "C", "C", "C", "C", "C", "C", "C", "C", "C", "C", "C", "C", "C", "C", "C", "C", "C", "C", "C", "C", "C", "C", "C", "C", "C", "C", "O", "O", "O", "O", "B", "B", "Ni", "Ni", "Ni", "Ni", "Ni", "Ni", "Ni", "B", "B", "Ni", "Ni", "Ni", "Ni", "Ni", "Ni", "B", "B", "Ni", "Ni", "Ni", "Ni", "Ni", "Ni", "B", "B"], "cartesian_positions_angstrom": [[-4.25, 1.134, -12.632], [-1.732, 0.328, -12.632], [-0.997, 2.537, -11.999], [-3.513, 3.283, -12.004], [-1.908, 4.036, -10.621], [-4.421, 1.766, -10.624], [-2.45, 2.968, -9.901], [-4.96, 2.827, -9.891], [-3.809, 0.764, -9.898], [-1.294, 0.676, -9.89], [-1.269, 0.709, -8.483], [-3.786, 0.738, -8.489], [-2.49, 2.925, -8.487], [-5.012, 2.878, -8.477], [-2.517, 1.459, -7.984], [-3.765, 3.633, -7.982], [-1.241, 3.627, -7.968], [-0.0, 1.44, -7.964], [-2.515, 1.46, -6.431], [-3.77, 3.64, -6.426], [-1.25, 3.638, -6.424], [-0.002, 1.454, -6.423], [-2.513, 0.007, -5.912], [-3.773, 2.182, -5.912], [-5.03, 4.364, -5.908], [-1.257, 2.184, -5.909], [-2.514, 0.002, -4.37], [-5.031, 0.003, -4.369], [-3.777, 2.185, -4.371], [-1.258, 2.184, -4.368], [-3.772, 0.732, -3.856], [0.002, 2.911, -3.856], [-1.257, 0.73, -3.855], [-2.518, 2.909, -3.857], [-3.777, 0.727, -2.313], [0.0, 2.907, -2.313], [-1.259, 0.727, -2.313], [-2.518, 2.907, -2.313], [-2.518, 1.454, -1.799], [-3.777, 3.634, -1.799], [0.0, 1.454, -1.799], [-1.259, 3.634, -1.799], [-2.518, 1.454, -0.257], [-3.777, 3.634, -0.257], [0.0, 1.454, -0.257], [-1.259, 3.634, -0.257], [-1.259, 2.18, 0.257], [-2.518, 4.361, 0.257], [-3.777, 2.18, 0.257], [0.0, 4.361, 0.257], [-1.259, 2.18, 1.799], [-2.518, 4.361, 1.799], [-3.777, 2.18, 1.799], [0.0, 4.361, 1.799], [0.0, 2.907, 2.313], [-1.259, 0.727, 2.313], [-2.518, 2.907, 2.313], [-3.777, 0.727, 2.313], [-0.002, 2.907, 3.857], [-1.26, 0.729, 3.855], [-2.518, 2.906, 3.856], [-3.779, 0.725, 3.856], [-1.26, 3.638, 4.371], [-5.036, 1.452, 4.37], [-2.521, 1.453, 4.37], [-3.777, 3.631, 4.375], [-1.257, 3.638, 5.91], [-2.523, 1.451, 5.909], [-5.031, 1.449, 5.91], [-3.78, 3.628, 5.919], [-1.257, 2.181, 6.404], [-2.521, -0.0, 6.427], [0.003, 4.359, 6.436], [-3.781, 2.173, 6.436], [-1.258, 2.181, 7.929], [-2.511, 0.004, 7.974], [0.002, 0.002, 7.993], [-3.781, 2.179, 7.996], [-2.511, 2.906, 8.459], [-1.255, 0.744, 8.478], [-0.02, 2.902, 8.498], [-3.764, 0.72, 8.511], [-2.441, 2.862, 9.857], [-1.266, 0.793, 9.863], [-3.788, 0.628, 9.911], [-0.154, 2.847, 9.914], [-1.327, 2.099, 10.413], [-3.426, 0.98, 11.161], [-3.86, 3.047, 11.267], [-2.076, 1.909, 12.34], [-4.772, 1.196, 12.516], [-2.869, 4.16, 13.134], [-0.349, 3.389, 13.2], [-3.62, 2.129, 14.433], [-1.162, 1.088, 14.479], [-4.365, 0.264, 14.427], [-1.84, 2.983, 14.437], [-2.878, 4.188, 15.678], [-0.346, 3.396, 15.692], [-4.685, 1.222, 16.506], [-2.181, 2.017, 16.508], [-1.397, 4.309, 17.755], [-3.916, 3.294, 17.756], [-0.679, 2.44, 17.748], [-3.195, 0.795, 17.755], [-2.172, 2.014, 18.998], [-4.69, 1.225, 18.997], [-0.355, 3.409, 19.829], [-2.872, 4.189, 19.829], [-3.649, 2.166, 21.047], [-1.128, 1.074, 21.043], [-4.355, 0.269, 21.091], [-1.837, 2.971, 21.094]]}}], "notes_on_the_results": {"notes": ["the search could add or remove atoms at the chemical potentials given, as if from a reservoir, and the interface energy includes what that gained; had the two crystals been their only source, with pure elements left over, the same cells would give −2.47 J/m², or less if those elements reacted in turn"]}, "run_times": ["structure search with the learned potential PET-MAD (113 atoms): 1,459 s on 16 vCPUs (AMD EPYC).", "r²SCAN relaxation in our DFT code (113 atoms): 139 s on 16 vCPUs (AMD EPYC).", "r²SCAN single point in our DFT code (113 atoms): 499 s on 16 vCPUs (AMD EPYC)."]}